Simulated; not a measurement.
{"formula": "La10Sn3Bi3", "space_group": "P-62m", "property": "a calculation that gave no result", "of": {"calculation": "magnetocrystalline anisotropy", "settings": {"functional": "r2SCAN", "self-consistent": false}}, "method": {"name": "magnetocrystalline anisotropy, for the crystal as relaxed in r²SCAN", "program": "dft"}, "notes": ["The remaining notes are on the crystal's structure and ground state.", "r²SCAN can give a metal moments that are too large, or that the real one lacks, and can choose the wrong order."], "structure": {"cell": {"a": 9.697, "c": 6.837}, "sites": [["La", "3f", 0.2576, 0, 0], ["La", "3g", 0.7414, 0, 0.5], ["La", "4h", "1/3", "2/3", 0.2446], ["Sn", "3f", 0.616, 0, 0], ["Bi", "3g", 0.3836, 0, 0.5]], "relaxed_in": "r²SCAN", "starting_structure": "a calculated one from the Alexandria database"}, "ground_state": {"method": "r²SCAN", "program": "dft", "energy_above_hull_meV_per_atom": 3, "magnetic_order": "ferromagnetic"}, "notes_on_the_results": {"notes": ["The anisotropy is not settled, since the spins' response to spin–orbit coupling could not be solved."]}, "run_times": {"this_calculation": ["r²SCAN single point with force-theorem magnetic anisotropy, stopped by an error (16 atoms, 96 k-points, spin-polarised): 13 min on 16 vCPUs (Intel Xeon)."]}}